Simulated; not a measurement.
{"subject": "Diffusion of one Mg adatom on Si(100)-(2×1), with one Cl on each dimer atom", "series": ["Adatoms on Si(100)-(2×1), with one Cl on each dimer atom, in which the adatom changes"], "substrate": "The cell has Cl₈H₁₆Si₅₆ and one adatom, in 10.87 × 10.87 Å at 90°, and is 26.4 Å high. The slab was cut from the bulk crystal, with 7 atomic layers and an H-capped back. The lowest 2 layers and their H are held. Its lattice constants are r²SCAN+rVV10's. The clean slab was relaxed in each semilocal method, also from one random shake, which found nothing lower by over 0.02 eV.", "method": {"r²SCAN+rVV10": "Plane-wave PAW in the DFT code, with a cutoff of 510 eV (the middle of a smooth one), 2 × 2 k-points shifted off Γ, Gaussian smearing of 0.01 eV extrapolated to zero, and a dipole correction. Spin is collinear, with a free moment. Each site and saddle is converged to 0.03 eV/Å on DFT's own forces, and each saddle's DFT curvature along its path is negative or nearly zero, unless a doubt says otherwise. Forces had an SCF tolerance of 1e-6 eV an atom, which is looser than the default. Each energy had the default, and the program's search for lower electronic states.", "rev-vdW-DF2": "Converged in the same way in the same cell, with a cutoff of 510 eV. Its points began at r²SCAN+rVV10's, and it had no search of its own for other sites or paths.", "PBEsol": "Converged in the same way in the same cell, with a cutoff of 510 eV. Its points began at r²SCAN+rVV10's, and it had no search of its own for other sites or paths.", "HSE06+D3(BJ)": "Single points on r²SCAN+rVV10's structures, at 510 eV, with the search for lower electronic states. D3 has its published weights, under which its coefficients can jump along a path, so the barriers are HSE06's without it. Only each route's highest saddle was repeated.", "search": "The learned potential PET-MAD-S v1.6.0 and then PET-OMat-S v1.0.0, corrected to this case's 54 r²SCAN+rVV10 points, proposed the structures. From 14 unlike places it found 5 sites and traced 3 paths between sites. Exchange with the surface's atoms isn't covered. Every energy here is DFT's, but which sites a saddle joins, and the stability of each point in other directions, rest on that corrected potential. Two uncorrected potentials also relaxed starts on and between the surface's caps. DFT tried 1 proposal of theirs, which gave no site under the lowest until then. Routes that stop at a minimum beneath the surface weren't sought.", "left_out": "The energies have no zero-point or thermal part, and no spin–orbit coupling. The cell is neutral, and the surface has no defects but those named."}, "known_errors": ["Against 87 measured barriers on flat faces, mostly of metals, r²SCAN+rVV10's median error is 26% (0.08 eV), more often too high than too low, which misses our mark of 20%. Between cases that share an adatom or a substrate and differ by over 0.1 eV, it has the right order in 169 of 186 pairs, with a mean error of 47% of the mean difference. The measurements have errors too, and those of different laboratories sometimes differ severalfold. Only 9 of them aren't on metals (Ge(001), Si(001), TiO2(110), graphene), and there the median error is 31% (0.09 eV), or 26% in PBEsol.", "Against 26 measured adsorption energies of metal atoms, nearly all on metals, r²SCAN+rVV10's median error is 26% (0.53 eV; always guessing the measured median gives 15%), and it binds too strongly in 21. That misses our mark of 10%.", "A harder search from other starts, begun on another potential, was made for 19 random cases of this sort (4 slower ones, on the less symmetric faces above all, had not ended, and may do worse). It changed 1 of 18 barriers by over 0.03 eV (+0.12 eV), and 3 more had a value in only one of the searches. Rearranged structures are only met by chance, and it met one over 0.1 eV below the usual search's lowest in 4 of those cases. In one its lowest site was 0.1 eV (3%) lower.", "Thicker or wider slabs of this sort weren't tried with an adatom."], "meanings": "An adsorption energy is from the clean slab and the free atom, and is negative where the atom binds. A barrier for hopping is the highest saddle on the lowest route that was found from the adatom's lowest site to a copy of it, less that site's energy. A structure counts as rearranged, and not as a site, if an atom of the slab has left its place, or if the adatom lies over 2 Å below where it would touch the slab from above (by covalent radii). The capping Cl isn't counted in that height, so a site may lie between the caps or under them. At a site no such Cl has come off the slab.", "doubts": ["Some of these results are doubtful; see the notes after them."], "energies_eV": {"barrier for hopping, in the easiest direction": {"r²SCAN+rVV10": 0.912, "rev-vdW-DF2": 0.833, "PBEsol": 1.086, "HSE06": 0.738}, "adsorption energy": {"r²SCAN+rVV10": -1.255, "rev-vdW-DF2": -0.946, "PBEsol": -1.425, "HSE06+D3(BJ)": -1.134}, "adsorption energy in the rearranged structure": {"r²SCAN+rVV10": -2.355}}, "agreement_between_methods": ["The barrier for hopping spans 0.348 eV among these 4 methods, or 39% of their mean size.", "The adsorption energy spans 0.479 eV among these 4 methods, or 40% of their mean size.", "They agree on the sign of each energy that more than one of them gives."], "routes_in_r²SCAN+rVV10": {"barrier for hopping, in the easiest direction": "Routes of this height span the whole plane. On the corrected potential one of them has 2 moves, of 3.9 and 3.9 Å, and advances by (5.4, -5.4) Å."}, "sites_and_saddles_in_r²SCAN+rVV10": {"lowest site": {"nearest_neighbours_A": "4 Cl at 2.61, 2 Si at 3.08", "height_over_the_clean_slab's_outermost_atom_A": -0.79, "most_displaced_atom_of_the_slab": "Cl, by 0.23 Å", "adatom's_Bader_charge_e": 1.57, "adatom's_Hirshfeld_moment_muB": 0.21, "cell's_moment_muB": 1.0, "atoms_around_the_adatom_A": "Mg 0.00 0.00 0.00; Cl 0.03 2.51 0.71; Cl -2.51 -0.03 0.71; Cl 2.51 0.03 0.71; Cl -0.03 -2.51 0.71; Si -1.37 1.37 -2.40; Si 1.37 -1.37 -2.40; Si -0.51 3.22 -1.27; Si -3.22 0.51 -1.27; Si 3.22 -0.51 -1.27; Si 0.51 -3.22 -1.27; Si 0.00 0.00 -3.74"}, "saddle of the hop": {"energy_over_the_lowest_site_eV": 0.912, "nearest_neighbours_A": "2 Cl at 2.45", "height_over_the_clean_slab's_outermost_atom_A": 1.36, "most_displaced_atom_of_the_slab": "Si, by 0.19 Å", "adatom's_Bader_charge_e": 0.99, "adatom's_Hirshfeld_moment_muB": 0.81, "cell's_moment_muB": 1.0, "adatom's_rough_share_of_the_motion_along_the_path": 0.97, "atoms_around_the_adatom_A": "Mg 0.00 0.00 0.00; Cl 1.34 1.48 -1.42; Cl -1.48 -1.34 -1.42; Si 0.74 2.00 -3.48; Si -2.00 -0.74 -3.47; Cl 3.97 -1.27 -1.38; Cl 1.26 -3.97 -1.38"}, "other site 1": {"energy_over_the_lowest_site_eV": 0.237, "nearest_neighbours_A": "4 Cl at 2.53, 4 Si at 2.96", "height_over_the_clean_slab's_outermost_atom_A": -0.19, "most_displaced_atom_of_the_slab": "Cl, by 0.19 Å", "adatom's_Hirshfeld_moment_muB": 0.0, "highest_filled_and_lowest_empty_level_at_the_sampled_k_points_from_the_vacuum_eV": {"r²SCAN+rVV10": [-3.82, -3.71]}, "atoms_around_the_adatom_A": "Mg 0.00 0.00 0.00; Cl 0.04 2.52 0.19; Cl 2.52 0.04 0.19; Cl -2.52 -0.04 0.19; Cl -0.04 -2.52 0.19; Si 0.52 2.19 -1.92; Si 2.19 0.52 -1.92; Si -0.52 -2.19 -1.92; Si -2.19 -0.52 -1.92; Si -1.30 1.30 -3.03; Si 1.30 -1.30 -3.03"}, "rearranged structure": {"energy_over_the_lowest_site_eV": -1.1, "nearest_neighbours_A": "1 Cl at 2.19, 1 Si at 2.62, 1 Cl at 2.62", "height_over_the_clean_slab's_outermost_atom_A": 0.34, "most_displaced_atom_of_the_slab": "Cl, by 2.85 Å, with its neighbours 1 Mg at 2.19 Å", "adatom's_Bader_charge_e": 1.65, "adatom's_Hirshfeld_moment_muB": 0.0, "highest_filled_and_lowest_empty_level_at_the_sampled_k_points_from_the_vacuum_eV": {"r²SCAN+rVV10": [-6.79, -5.27]}, "atoms_around_the_adatom_A": "Mg 0.00 0.00 0.00; Cl 0.45 -0.31 2.12; Si -0.18 1.51 -2.13; Cl -2.17 -1.42 -0.38; Cl 2.73 -1.46 -0.44; Si -1.13 -0.11 -3.57; Si -2.90 -1.07 -2.37"}}, "clean_surface": {"band_edges_on_a_Γ_centred_2x2_mesh_from_the_vacuum_eV": {"r²SCAN+rVV10": [-6.15, -4.9], "HSE06+D3(BJ)": [-6.49, -4.8]}, "the_same_at_the_k_points_of_the_adatom's_runs,_which_can_miss_the_edges": {"r²SCAN+rVV10": [-6.22, -4.71], "HSE06+D3(BJ)": [-6.55, -4.6]}}, "free_atom": {"moment_muB": {"r²SCAN+rVV10": 0.0, "rev-vdW-DF2": 0.0, "PBEsol": 0.0, "HSE06+D3(BJ)": 0.0}}, "notes_on_the_results": {"doubts": ["The search met a structure in which the atom has gone beneath the surface, or displaced or reacted with its atoms, and which is 1.10 eV lower in r²SCAN+rVV10. So any barriers are those of a metastable adatom, and the barrier to that structure, which wasn't calculated, may be lower.", "In r²SCAN+rVV10 a path between sites that is lower than the hop leads down into a rearranged structure, on the corrected potential. It wasn't counted as a hop, so the atom may well sink or react before it hops, and no rates are given.", "In r²SCAN+rVV10 the lowest site and saddle of the hop have partly filled or nearly touching levels, so the energy and moment there may depend on the cell and the k-mesh, and no polaron was sought.", "In HSE06+D3(BJ) the lowest site and saddle of the hop have partly filled or nearly touching levels, so the energy and moment there may depend on the cell and the k-mesh, and no polaron was sought."]}, "run_times": ["r²SCAN+rVV10 relaxation of a clean slab (80 atoms): 61 s on 16 vCPUs (AMD EPYC).", "search for sites and paths on the learned potential PET-MAD-S v1.6.0 (81 atoms): 328 s on 8 vCPUs (AMD EPYC).", "r²SCAN+rVV10 single points that steer the search in the DFT code, 18 runs (81 atoms): 47 to 302 s each on 16 vCPUs (AMD EPYC, AMD EPYC 9755, Intel Xeon, Intel Xeon 6975P-C).", "search for sites and paths on the learned potential PET-OMat-S v1.0.0, corrected to the DFT points so far, 3 runs (81 atoms): 121 to 307 s each on 8 vCPUs (AMD EPYC).", "r²SCAN+rVV10 points that settle a minimum, and its search for lower states, in the DFT code, 3 runs (81 atoms): 219 to 729 s each on 16 vCPUs (AMD EPYC, Intel Xeon).", "r²SCAN+rVV10 points that settle a saddle, and its search for lower states, in the DFT code, 2 runs (81 atoms): 279 to 677 s each on 16 vCPUs (AMD EPYC, Intel Xeon).", "search for sites between the caps, on the learned potential PET-MAD-S v1.6.0 (81 atoms): 117 s on 16 vCPUs (AMD EPYC).", "search for sites between the caps, on the learned potential PET-OMat-S v1.0.0 (81 atoms): 78 s on 16 vCPUs (Intel Xeon).", "r²SCAN+rVV10 single point of a clean slab, with the search for lower states, in the DFT code (80 atoms): 48 s on 16 vCPUs (AMD EPYC).", "r²SCAN+rVV10 states of a free atom in the DFT code (1 atoms): 47 s on 8 vCPUs (AMD EPYC).", "r²SCAN+rVV10 single point of a clean slab, for its band edges, in the DFT code (80 atoms): 9 s on one H200.", "r²SCAN+rVV10 single points for the adatom's vibrations in the DFT code, 2 runs (81 atoms): 333 to 1,045 s each on 16 vCPUs (Intel Xeon).", "rev-vdW-DF2 relaxation of a clean slab, 2 runs (80 atoms): 29 to 65 s each on 16 vCPUs (AMD EPYC).", "rev-vdW-DF2 single point of a clean slab, with the search for lower states, in the DFT code (80 atoms): 61 s on 16 vCPUs (AMD EPYC).", "rev-vdW-DF2 states of a free atom in the DFT code (1 atoms): 17 s on 8 vCPUs (AMD EPYC).", "rev-vdW-DF2 points that settle a minimum, and its search for lower states, in the DFT code, 2 runs (81 atoms): 157 to 257 s each on 16 vCPUs (AMD EPYC, Intel Xeon).", "rev-vdW-DF2 points that settle a saddle, and its search for lower states, in the DFT code, 2 runs (81 atoms): 582 to 633 s each on 16 vCPUs (Intel Xeon).", "PBEsol relaxation of a clean slab, 2 runs (80 atoms): 17 to 48 s each on 16 vCPUs (AMD EPYC).", "PBEsol single point of a clean slab, with the search for lower states, in the DFT code (80 atoms): 51 s on 16 vCPUs (AMD EPYC).", "PBEsol states of a free atom in the DFT code (1 atoms): 8 s on 8 vCPUs (AMD EPYC).", "PBEsol points that settle a minimum, and its search for lower states, in the DFT code, 2 runs (81 atoms): 288 to 308 s each on 16 vCPUs (Intel Xeon).", "PBEsol points that settle a saddle, and its search for lower states, in the DFT code, 2 runs (81 atoms): 162 to 195 s each on 16 vCPUs (AMD EPYC, Intel Xeon).", "HSE06+D3(BJ) single point of a clean slab, with the search for lower states, in the DFT code (80 atoms): 27 s on one H200.", "HSE06+D3(BJ) states of a free atom in the DFT code (1 atoms): 50 s on 8 vCPUs (AMD EPYC 9755).", "HSE06+D3(BJ) single point of a clean slab, for its band edges, in the DFT code (80 atoms): 8 s on one H200.", "HSE06+D3(BJ) single points, with the search for lower states, in the DFT code (81 atoms): 73 s on one H100."]}